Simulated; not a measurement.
{"formula": "Co2SiO4", "space_group": "Pnma", "property": "sound speeds, the Debye temperature, and rough estimates of the thermal conductivity", "method": {"name": "Christoffel's equation for sound, starting from the crystal as relaxed in vdW-DF3-opt2", "program": "VASP 6.6.1", "in_general": "The elastic constants, from strained cells in the ground state's own method, give the speeds and the Debye temperature. Cahill's model gives the conductivity of a glass, and Slack's formula a rough one for the crystal, with no scattering calculated and the anharmonicity guessed from Poisson's ratio. In our test on 51 measured crystals, with r²SCAN's elastic constants, Slack's was typically off by a factor of 2.6, either way. The ground state's own program gives the stresses. Our own scripts fit the elastic constants to them, and apply the published formulas.", "caveats": ["The ground state's runs didn't search the filling of the open d or f shell, so a state of lower energy, perhaps with a gap, may have been missed."]}, "values": {"longitudinal_sound_speed_of_a_polycrystal_in_km/s": null, "shear_sound_speed_of_a_polycrystal_in_km/s": null, "Debye_mean_of_the_sound_speeds_in_km/s": null, "highest_sound_speed_in_any_direction_in_km/s": null, "lowest_sound_speed_in_any_direction_in_km/s": null, "acoustic_impedance_of_a_polycrystal_in_MRayl": null, "Debye_temperature_from_the_elastic_constants_in_K": null, "least_lattice_thermal_conductivity_at_300_K_by_Cahill's_model_in_W/(m_K)": null, "lattice_thermal_conductivity_at_300_K_by_Slack's_formula_in_W/(m_K)": null}, "structure": {"cell": {"a": 10.018, "b": 5.894, "c": 4.844}, "sites": [["Co", "4a", 0, 0, 0], ["Co", "4c", 0.2306, 0.25, 0.4928], ["Si", "4c", 0.4067, 0.25, 0.9275], ["O", "4c", 0.0594, 0.25, 0.7122], ["O", "4c", 0.4078, 0.25, 0.2652], ["O", "8d", 0.1636, 0.5274, 0.2783]], "relaxed_in": "vdW-DF3-opt2", "starting_structure": "a measured one from the Crystallography Open Database"}, "notes_on_the_results": {"notes": ["Sound, from the elastic constants by VASP's vdW-DF3-opt2: not settled, since a strained cell's calculation failed."]}, "run_times": {"this_calculation": ["The learned potential PET-OMat, finite-difference Hessian to precondition DFT's relaxation, 4 runs (28 atoms): 11 to 13 s each on 4 vCPUs (Intel Xeon), summing to 48 s.", "VASP, vdW-DF3-opt2 relaxation in a fixed cell for the elastic constants, 3 runs (28 atoms, 720 k-points, spin-polarised): from 5.7 h (5 steps) to 9.9 h (7 steps) on 32 vCPUs (AMD EPYC), summing to 25 h.", "VASP, vdW-DF3-opt2 relaxation in a fixed cell for the elastic constants, unfinished (28 atoms, 720 k-points, spin-polarised): 10 h on 32 vCPUs (AMD EPYC).", "Together these used 1110 vCPU-hours."]}}